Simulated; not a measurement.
{"formula": "Cs2Mn3InF12", "space_group": "R-3m", "property": "band gap", "method": {"name": "HSE06, without phonons or spin–orbit coupling", "program": "dft", "known_error": "In our tests HSE06 left no gap in two magnets that are measured to have one of about 1 eV or more."}, "notes": ["The calculation keeps the crystal's symmetry, so it could miss a gap that needs orbitals or charges to order, or atoms to pair.", "The remaining notes are on the crystal's structure and ground state.", "r²SCAN+U can choose the wrong magnetic order, or give one to a crystal that really has none."], "caution": "The crystal's structure or ground state is in some doubt; see the notes after the results.", "values": {"band_gap_eV": 0.0, "sizes_of_the_largest_moments_within_atomic_spheres_μB": {"Mn": 3.95}}, "structure": {"cell": {"a": 7.505, "c": 19.185}, "sites": [["Cs", "6c", 0, 0, 0.3819], ["Mn", "9d", 0.5, 0, 0.5], ["In", "3a", 0, 0, 0], ["F", "18h", 0.1278, 0.8722, 0.1842], ["F", "18h", 0.135, 0.865, 0.9419]], "relaxed_in": "r²SCAN+U (U = 1.7 eV on Mn)", "starting_structure": "a guess, made by putting other elements into another crystal's structure, and relaxing or resizing it with learned potentials"}, "ground_state": {"method": "r²SCAN+U", "program": "dft", "energy_above_hull_meV_per_atom": 0, "band_gap_eV": 0.0, "magnetic_order": "antiferromagnetic", "kind_of_order_is_decided_in_this_method": false}, "notes_on_the_results": {"notes": ["The bands touch, cross or nearly do, so any gap is under 0.05 eV.", "The band edges aren't followed once the gap has closed, so how far the bands overlap or have crossed is unknown.", "The remaining notes are on the crystal's structure and ground state.", "The magnetic order is undecided, since the lowest states are too close to rank with confidence.", "The crystal comes out as a metal with its U, which suits insulators: a U favours moments, and an order of charges or orbitals that would open a gap can be missed."]}, "run_times": {"this_property": ["HSE06 single point with band energies (36 atoms, 32 k-points, bands at 2 k-points, spin-polarised): 3.7 min on 32 vCPUs (Intel Xeon).", "PBEsol+U single point (36 atoms, 4 k-points, spin-polarised): 16 s on 4 vCPUs (Intel Xeon).", "HSE06 single point (36 atoms, 32 k-points, spin-polarised): 1.7 min on 32 vCPUs (Intel Xeon).", "Together these used 2.9 vCPU-hours."]}}